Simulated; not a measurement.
{"formula": "TiW(PO4)3", "space_group": "R3c", "property": "spontaneous polarisation and its reversal", "method": {"name": "r²SCAN+U (U = 1.4 eV on Ti and 3 eV on W), by the Berry phase along a path from a relaxed non-polar structure, at 0 K", "program": "The DFT code, with our own scripts for that structure, the path, the branch and the barrier", "known_error": "The error of these figures isn't known, since our tests against measurement counted no such run."}, "notes": ["Of three far references that were found, DFT was given only the two that a learned potential, PET-OMat, chose after relaxing each itself. No value here is the potential's.", "References were sought only in the crystal's primitive cell. An antipolar order that needs a larger cell wasn't tried, and could lie far lower, even below the crystal.", "The search can miss a real ferroelectric, as in our tests it did NaNO₂, which reverses by turning its groups.", "The values leave out spin–orbit coupling.", "The remaining notes are on the crystal's structure and ground state.", "The gap in r²SCAN+U may be too narrow, but a U on Mo or W can also open a gap in a crystal that is really a metal.", "The magnetic orders were compared without spin–orbit coupling, which is strong on W, and can change which is lowest.", "r²SCAN+U can choose the wrong magnetic order, or give one to a crystal that really has none.", "A U can give moments to a compound with one d electron that really has none, as it does the metal SrVO₃, and VO₂, whose ions really pair."], "caution": "Some of these results are doubtful; see the notes after them.", "values": {"spontaneous_polarisation_μC_per_cm2": null, "switching_barrier_upper_bound_meV_per_atom": null, "polar_well_depth_upper_bound_meV_per_atom": null, "ideal_switching_field_upper_bound_MV_per_cm": null}, "structure": {"cell": {"a": 8.646, "c": 21.452}, "sites": [["Ti", "6a", 0, 0, 0.0001], ["W", "6a", 0, 0, 0.2197], ["P", "18b", 0.0035, 0.2866, 0.1098], ["O", "18b", 0.0223, 0.1931, 0.0533], ["O", "18b", 0.0278, 0.1967, 0.7716], ["O", "18b", 0.1568, 0.4665, 0.8363], ["O", "18b", 0.1662, 0.4708, 0.1163]], "relaxed_in": "r²SCAN+U (U = 1.4 eV on Ti and 3 eV on W)", "starting_structure": "a calculated one from the Materials Project"}, "ground_state": {"method": "r²SCAN+U", "program": "dft", "energy_above_hull_meV_per_atom": 7, "magnetic_order": "antiferromagnetic"}, "notes_on_the_results": {"notes": ["This run failed a check, so its figures are only in these notes, as calculated, and aren't given as values. The route that was found is so long and so high that it says little of the crystal's own polarisation.", "The polarisation came out as 99.1 μC/cm², along −c. The polarisation is the change from the reference, a non-polar structure halfway to the reversed crystal, on the one branch that the Berry phase follows over 18 points of a path from there to the crystal, which are interpolated and not relaxed. It is the charge that this route carries, and one that moves other atoms, or turns whole molecules, can give another size or the opposite sign.", "Relaxed with its symmetry held, the reference has space group R-3c, and came out 176 meV per atom above the crystal.", "With its own axes and origin, it has a = 8.256 Å and c = 23.674 Å, with Ti at 6a (0, 0, 0.25), W at 6b (0, 0, 0), P at 18e (0.3124, 0, 0.25), O at 36f (0.0251, 0.2026, 0.5492) and O at 36f (0.0922, 0.5236, 0.9562).", "From the reference to the crystal, the crystal's sites move along the polarisation by Ti −0.30, W +0.35, P +0.92, O1 −0.60, O2 +0.29, O3 +0.37 and O4 −0.07 Å, measured from the mean of the O atoms. The largest shift in any direction is 1.09 Å, of O.", "Barrier to reversal: at most 2254 meV per atom, at 49% of the way from the crystal to the reference. The points between the two are interpolated and not relaxed, so the hump may be far smaller or absent on a better path, and another route could be easier. Without the hump, the barrier would be the reference's own height.", "Ideal switching field: at most 1148 MV/cm, from the path's steepest slope of the energy against the polarisation, with the whole crystal turning over at once. Real crystals switch at far lower fields, by moving the walls between domains, if they don't break down first.", "The path has a gap at every point that was calculated, and the reference's is 1.39 eV.", "The search found only far references, which take a large shear, or a shift of over 1.2 Å for some atom or 0.56 Å as a root mean square. A real crystal may well not switch by so long a route.", "With a U this crystal's electrons have several states, which weren't searched again in the reference. That could therefore lie lower, so its energy, the well's depth and the field aren't given as values. Where a reference slides back into the crystal, it is relaxed again from a symmetric filling of the orbitals, which can leave it tens of meV per atom too high.", "A path with a barrier of over 300 meV per atom doesn't show that a field could reverse the crystal."]}, "run_times": {"this_property": ["The learned potential PET-OMat, screening of polarisation-switching paths (34 atoms, 3 paths): 32 s on 4 vCPUs (AMD EPYC).", "r²SCAN+U relaxation, 6 runs (34 atoms, spin-polarised): from 15 s (25 k-points, 2 steps) to 4.4 min (24 k-points, 28 steps) on 16 vCPUs (AMD EPYC), summing to 9.4 min.", "r²SCAN+U relaxation, with its SCF unconverged (34 atoms, 24 k-points, spin-polarised): 2.6 min on 16 vCPUs (AMD EPYC).", "r²SCAN+U relaxation, unconverged (34 atoms, 24 k-points, spin-polarised, 30 steps): 67 min on 16 vCPUs (AMD EPYC).", "r²SCAN+U single point, 3 runs (34 atoms, spin-polarised): from 28 s (108 k-points) to 99 s (100 k-points) on 16 vCPUs (AMD EPYC), summing to 2.8 min.", "r²SCAN+U single point with band energies, 2 runs (34 atoms, 108 k-points, spin-polarised): 61 s (bands at 13 k-points) and 65 s (bands at 44 k-points) on 16 vCPUs.", "r²SCAN+U single point with Berry-phase polarisation, 20 runs (34 atoms, 3×3×3 k-mesh, spin-polarised): 9 to 18 s each on 16 vCPUs, summing to 4.7 min.", "Together these used 24 vCPU-hours."]}}